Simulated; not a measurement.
{"formula": "Th2Mn12P7", "space_group": "P-6", "property": "electric field gradients and quadrupole couplings", "method": {"name": "r²SCAN", "program": "dft", "known_error": "In our tests on 74 crystals, none a known magnet or with a U, 83 quadrupole couplings lay typically 10% from the measured ones, but small ones can be far off, and in four salts with nearly degenerate d orbitals Fe's Mössbauer splittings were mostly 1.6 to 3 times too large."}, "notes": ["The gradients are for atoms at rest. Vzz is the tensor's principal value of largest size. A coupling is the size of eQVzz/h, for the isotope's tabulated quadrupole moment Q (Stone, IAEA, INDC(NDS)-0833, 2021). A site's number counts its element's sites in the structure's order.", "Spin–orbit coupling is left out, which can move the gradients at and beside Th. In our tests it moved some heavy elements' by next to nothing, and Bi's in Bi₂Se₃ by over half.", "We haven't compared a gradient at Th1 and Th2 with measurement, so the known error doesn't cover it.", "The remaining notes are on the crystal's structure and ground state.", "r²SCAN can give a metal moments that are too large, or that the real one lacks, and can choose the wrong order.", "r²SCAN's large moments on Mn made several metals' volumes over 5% too large in our tests."], "caution": "Some of these results are doubtful; see the notes after them.", "structure": {"cell": {"a": 9.726, "c": 3.732}, "sites": [["Th", "1a", 0, 0, 0], ["Th", "1d", "1/3", "2/3", 0.5], ["Mn", "3j", 0.0978, 0.3822, 0], ["Mn", "3j", 0.3926, 0.216, 0], ["Mn", "3k", 0.0486, 0.7623, 0.5], ["Mn", "3k", 0.5393, 0.1077, 0.5], ["P", "1e", "2/3", "1/3", 0], ["P", "3j", 0.0768, 0.6206, 0], ["P", "3k", 0.2548, 0.0442, 0.5]], "relaxed_in": "r²SCAN", "starting_structure": "a calculated one from the Materials Project"}, "values": {"sites": {"Th1": {"Vzz_1e21_V_per_m2": -5.57, "asymmetry": 0.33, "isotope": "229Th", "quadrupole_coupling_size_MHz": 419, "highest_NQR_line_MHz": 123}, "Th2": {"Vzz_1e21_V_per_m2": -1.74, "asymmetry": 0.9, "isotope": "229Th", "quadrupole_coupling_size_MHz": 131, "highest_NQR_line_MHz": 35.1}, "Mn1": {"Vzz_1e21_V_per_m2": -1.76, "asymmetry": 0.62, "Vzz_axis": "at right angles to c", "isotope": "55Mn", "quadrupole_coupling_size_MHz": 14.0, "highest_NQR_line_MHz": 3.95}, "Mn2": {"Vzz_1e21_V_per_m2": -1.95, "asymmetry": 0.3, "Vzz_axis": "at right angles to c", "isotope": "55Mn", "quadrupole_coupling_size_MHz": 15.5, "highest_NQR_line_MHz": 4.58}, "Mn3": {"Vzz_1e21_V_per_m2": 1.9, "asymmetry": 0.16, "Vzz_axis": "at right angles to c", "isotope": "55Mn", "quadrupole_coupling_size_MHz": 15.2, "highest_NQR_line_MHz": 4.53}, "Mn4": {"Vzz_1e21_V_per_m2": -1.65, "asymmetry": 0.04, "Vzz_axis": "at right angles to c (towards a neighbouring P)", "isotope": "55Mn", "quadrupole_coupling_size_MHz": 13.1, "highest_NQR_line_MHz": 3.94}, "P1": {"Vzz_1e21_V_per_m2": 3.32, "asymmetry": 0.04}, "P2": {"Vzz_1e21_V_per_m2": 2.17, "asymmetry": 0.01}, "P3": {"Vzz_1e21_V_per_m2": 1.88, "asymmetry": 0.86}}}, "ground_state": {"method": "r²SCAN", "program": "dft", "energy_above_hull_meV_per_atom": 7, "magnetic_order": "antiferromagnetic"}, "notes_on_the_results": {"notes": ["By Löwdin's projections, Mn1's d orbitals hold 5.80 electrons, and dxy + dx²−y² − (dxz + dyz)/2 − dz² is −0.04, with z along the axis of Vzz; Mn2's d orbitals hold 5.86 electrons, and dxy + dx²−y² − (dxz + dyz)/2 − dz² is −0.05, with z along the axis of Vzz; Mn3's d orbitals hold 5.90 electrons, and dxy + dx²−y² − (dxz + dyz)/2 − dz² is +0.11, with z along the axis of Vzz. These counts move charge from anions to cations, so they compare only between sites with like neighbours, and to about 0.03 electron. A positive imbalance makes Vzz more positive, but uneven p orbitals, which aren't counted, often outweigh it.", "At Th1, Th2, P1, P2 and P3, a coarser mesh of k-points may change the gradient by up to a quarter, or by 0.04 × 10²¹ V/m² where it is small.", "The gradients are those of the magnetic state, whose order, uneven filling of the orbitals or slight distortion can give a site a gradient or an asymmetry that the structure's symmetry forbids. Where it makes a site's atoms differ, the largest is given. Vzz runs from −1.76 to +0.96 at Mn1, from −1.95 to −1.18 at Mn2, from +1.53 to +1.90 at Mn3, from −1.65 to −1.28 at Mn4, from +1.35 to +2.17 at P2 and from −1.81 to +1.88 at P3. An NQR line leaves out the hyperfine field of that order, which would split it.", "Where the asymmetry is near 1, Vzz's sign and axis say little.", "The remaining notes are on the crystal's structure and ground state.", "A non-collinear magnetic order, of which none was calculated, is likely to be lower.", "In its magnetic order, a distortion strains the crystal by up to 0.3% and shifts atoms by up to 0.05 Å, which is averaged out in the structure that is given."]}, "run_times": {"this_property": ["r²SCAN single point with electric field gradients, 2 runs (42 atoms, spin-polarised): 5.8 min (96 k-points) and 12 min (160 k-points) on 16 vCPUs (AMD EPYC).", "r²SCAN single point (42 atoms, 160 k-points, spin-polarised): 14 min on 16 vCPUs (AMD EPYC).", "Together these used 8.5 vCPU-hours."]}}